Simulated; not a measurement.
{"formula": "KH", "space_group": "Fm-3m", "property": "a structure, formation energy and energy above competing phases from up to four learned potentials", "method": {"name": "a look by learned potentials, starting from the crystal as relaxed in r²SCAN", "program": "UPET 0.3.1; MACE 0.3.16; ASE 3.30", "run_in": "the learned potential PET-MAD", "as_run": ["Learned potentials relaxed the crystal again, with its symmetry kept, so the structure and all values here come from their relaxations and not from DFT's. They give no moments and no gap. This is PET-MAD's structure."], "in_general": "Up to four learned potentials, and not DFT, relax the crystal, its elements and its likeliest competing phases: PET-MAD 1.6 and PET-OMATPES, which learned r²SCAN, and PET-OMat and MACE-MPA-0, which learned PBE. The first that suits it gives the values. None has dispersion or tells magnetic orders apart. For nine in ten dense, nonmagnetic crystals, volume was within 1% of r²SCAN's, and energy above competing phases within 25 meV per atom. ASE relaxes each structure, and our own scripts compare their energies. A gas is taken as a solid, with a fixed correction to r²SCAN's gas in the potentials that learned that functional."}, "notes": ["potential | learned from | space group | volume (Å³ per atom) | formation energy (eV per atom) | height above the lowest mixture (meV per atom)", "Fixed settings of the potentials' relaxations of a crystal and its competing phases, unless a run says otherwise: BFGS moves the atoms and the cell together, in steps of up to 0.15 Å, until the forces are under 0.003 eV/Å or ten energies in a row lie within 0.04 meV per atom. It stops after 300 steps, or fewer in a cell of over 20 atoms, and has then settled only if its energy moved by under 2 meV per atom in the last fifth of those steps."], "structure": {"cell": {"a": 5.658}, "sites": [["K", "4a", 0, 0, 0], ["H", "4b", 0.5, 0.5, 0.5]], "relaxed_in": "r²SCAN", "starting_structure": "a measured one from the Crystallography Open Database"}, "values": {"volume_in_a_learned_potential_at_its_own_relaxed_structure_in_Å³_per_atom": 22.37, "formation_energy_in_a_learned_potential_at_its_own_relaxed_structures_in_eV_per_atom": -0.311, "energy_above_competing_phases_in_a_learned_potential_at_its_own_relaxed_structures_in_meV_per_atom": -107}, "notes_on_the_results": {"notes": ["Learned potentials relaxed the crystal again, with its symmetry kept, so the structure and all values here come from their relaxations and not from DFT's. They give no moments and no gap. This is PET-MAD's structure.", "Relaxed KH: space group Fm-3m, 2 atoms in the primitive cell, 22.37 Å³ per atom, 1.49 g/cm³", "{\"group\": \"Fm-3m\", \"cell\": {\"a\": 5.636}, \"sites\": [[\"K\", \"4a\", 0, 0, 0], [\"H\", \"4b\", 0.5, 0.5, 0.5]]}", "Neighbours: K has 6 H at 2.82 Å [KH₆ octahedron]. H has 6 K at 2.82 Å. The shortest K–K distance is 3.99 Å.", "PET-MAD | r²SCAN | Fm-3m | 22.37 | −0.311 | −107", "PET-OMATPES | r²SCAN | Fm-3m | 22.68 | −0.339 | −89", "PET-OMat | PBE | Fm-3m | 23.18 | −0.197 | −91", "MACE-MPA-0 | PBE | Fm-3m | 22.64 | −0.195 | −66", "Each potential's energies are on its own scale. It relaxed the elements too, and the listed phase that was likeliest to compete: one compound of another formula. In PET-MAD the energy above these competing phases is −107 meV per atom, which is the height above the mixture.", "In each potential, the lowest mixture is 92% K₆H₅ (from Alexandria, space group C2/m) and 8% elemental H (based on a solid in space group Cmce), by atoms.", "Relaxing the crystal took 2 steps in PET-MAD, 2 steps in PET-OMATPES (from PET-MAD's result), 2 steps in PET-OMat and 0 steps in MACE-MPA-0."]}, "run_times": {"this_calculation": ["The learned potentials MACE-MPA-0, PET-MAD, PET-OMat and PET-OMATPES, relaxation in each, 6 runs: from 13 s (2 atoms) to 32 s (1 atom) on 4 vCPUs, summing to 2.2 min."]}}